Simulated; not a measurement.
{"formula": "Sc5Ru4Sn", "space_group": "P4/mmm", "property": "optical response and colour of a metal", "method": {"name": "r²SCAN", "program": "dft", "known_error": "In our tests on 21 metals, its reflectance near 633 nm missed the measured one by 4 percentage points in the median, but by 19 to 28 in copper, TiN and AuAl₂, and in an earlier test by 38 in VN."}, "notes": ["The spectrum is that of independent particles, without local fields or spin–orbit coupling. The free electrons' damping isn't calculated, but taken as 0.1 eV. The transitions between bands are smeared by 0.1 eV, and their lifetimes, which would smooth peaks and dips, are left out.", "A reflectance is a flat surface's at normal incidence, and the colour is that of its mirror reflection in daylight. They and ε are means over polarisations. The film is free-standing and has that mean ε, and the sunlight is AM1.5G. The sphere is far smaller than the wavelength, and a value for a range is a mean over photon energy. The dip is the lowest clear local minimum from 390 to 750 nm, and its place is only rough.", "The lowest plasmon is taken as the first energy at which ε₁ rises through zero with an ε₂ under 2, or under 5 if that zero is sharp. The strongest peak of energy loss can lie far higher. Over 8 eV ε₁ often grazes zero, so the plasmon can be many eV wide, and another zero could have counted. Its energy hasn't been tested against measurement."], "values": {"unscreened_plasma_energy_of_free_electrons_eV": 5.12, "least_unscreened_plasma_energy_over_polarisations_eV": 2.83, "polarisation_of_plasmon_and_onset": "across c", "lowest_plasmon_eV": 11.71, "interband_onset_eV": null, "reflectance_percent": {"450 nm": 43, "550 nm": 48, "633 nm": 49, "650 nm": 49}, "permittivity_at_633_nm": {"ε1": 2.6, "ε2": 16}, "dip_in_reflectance": {"wavelength_nm": 470, "reflectance_percent": 42}, "interband_ε2": {"0.5 eV": 64, "0.75 eV": 29, "1 eV": 20, "1.25 eV": 25, "1.5 eV": 20, "2 eV": 16, "3 eV": 17, "5 eV": 12}, "colour_CIELAB": {"L*": 75, "a*": 1, "b*": 5, "C*": 5}, "sunlight_absorbed_by_an_opaque_piece_percent": 43, "daylight_through_a_10_nm_film_percent": 28, "width_of_hyperbolic_range_eV": 0.0, "absorption_of_a_small_sphere_in_water_um2_per_um3": {"400 to 700 nm": 13, "700 to 1350 nm": 6.8}, "mean_interband_ε2_from_800_to_2500_nm": 29}, "structure": {"cell": {"a": 3.252, "c": 16.542}, "sites": [["Sc", "1a", 0, 0, 0], ["Sc", "2g", 0, 0, 0.1891], ["Sc", "2g", 0, 0, 0.3748], ["Ru", "2h", 0.5, 0.5, 0.0967], ["Ru", "2h", 0.5, 0.5, 0.2902], ["Sn", "1d", 0.5, 0.5, 0.5]], "relaxed_in": "r²SCAN", "starting_structure": "a calculated one from the Open Quantum Materials Database"}, "ground_state": {"method": "r²SCAN", "program": "dft", "energy_above_hull_meV_per_atom": 16, "magnetic_order": "none"}, "notes_on_the_results": {"notes": ["The free electrons' plasma energy is 5.12 eV (5.9 across c and 2.8 along c). The plasmon is given for light polarised across c, where the crystal conducts best. That polarisation's ε₁ first rises through zero at 1.44 eV, but with an ε₂ of 15 that is too damped to count as a plasmon. The lowest zero that is sharp, or has little loss, is the plasmon at 11.71 eV.", "Up to 8 eV, the mean ε₂ of the transitions between bands has local peaks of 25 at 1.3 eV and 20 at 4.2 eV. For light polarised across c, the ε₂ of the transitions between bands is already over 1 at 0.3 eV, the lowest energy that is looked at, so no onset is given. A clear window, in which it stays under 1 just above the plasmon, is looked for only where the plasmon lies under 5 eV.", "At 633 nm, by axis, ε is 5.6 + 17i across c and −3.5 + 16i along c. Depending on the polarisation, it reflects 46% across c and 55% along c, a contrast of 8 points by the unrounded values.", "The absorption of a small sphere of it in water has no strong, clear peak between 0.5 and 5 eV, but rises to 43 μm² per μm³ by 5 eV. The sphere's plasmon needs ε₁ near −3.5 and a small ε₂.", "From 1.45 eV to 2.23 eV, ε₁ is negative for one polarisation and positive for another, and that is the widest of several such stretches. But to count as hyperbolic it has to be larger in size than ε₂ in both, and no such range is 0.05 eV wide. Within that stretch it comes nearest at 1.86 eV, where ε is 5.1 + 16i across c and −5.1 + 16i along c."]}, "run_times": {"this_property": ["r²SCAN single point with independent-particle optics (10 atoms, 507 k-points, 165 bands, k·p interpolation between the k-points): 2.4 min on 4 vCPUs (AMD EPYC)."]}}